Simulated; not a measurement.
{"formula": "Pt", "space_group": "Fm-3m", "property": "sound speeds, the Debye temperature, and rough estimates of the thermal conductivity", "method": {"name": "Christoffel's equation for sound, starting from the crystal as relaxed in revTPSS", "program": "VASP 6.6.1", "run_in": "revTPSS", "by_quantity": ["Debye temperature, longitudinal speed of sound, transverse speed of sound: revTPSS, from the elastic constants"], "in_general": "The elastic constants, from strained cells in the ground state's own method, give the speeds and the Debye temperature. Cahill's model gives the conductivity of a glass, and Slack's formula a rough one for the crystal, with no scattering calculated and the anharmonicity guessed from Poisson's ratio. In our test on 51 measured crystals, with r²SCAN's elastic constants, Slack's was typically off by a factor of 2.6, either way. The ground state's own program gives the stresses. Our own scripts fit the elastic constants to them, and apply the published formulas."}, "values": {"longitudinal_sound_speed_of_a_polycrystal_in_km/s": 4.18, "shear_sound_speed_of_a_polycrystal_in_km/s": 1.73, "Debye_mean_of_the_sound_speeds_in_km/s": 1.96, "highest_sound_speed_in_any_direction_in_km/s": 4.28, "lowest_sound_speed_in_any_direction_in_km/s": 1.52, "acoustic_impedance_of_a_polycrystal_in_MRayl": 90.3, "Debye_temperature_from_the_elastic_constants_in_K": 236, "least_lattice_thermal_conductivity_at_300_K_by_Cahill's_model_in_W/(m_K)": 0.65, "lattice_thermal_conductivity_at_300_K_by_Slack's_formula_in_W/(m_K)": null}, "structure": {"cell": {"a": 3.915}, "sites": [["Pt", "4a", 0, 0, 0]], "relaxed_in": "revTPSS", "starting_structure": "a measured one from the Crystallography Open Database"}, "notes_on_the_results": {"notes": ["Sound, from the elastic constants by VASP's revTPSS: in a polycrystal 4.18 km/s lengthwise and 1.73 in shear, from a bulk modulus of 291 GPa, a shear modulus of 64.9 GPa and a density of 21.59 g/cm³. Its acoustic impedance is 90.3 MRayl.", "The three waves' speeds in km/s are 4.07, 1.90 and 1.90 along a. Over all directions they range from 1.52 to 4.28.", "Debye temperature: 236 K, from a mean speed of 1.96 km/s, which is over the single crystal's directions and weights the slowest waves most.", "Cahill's model gives 0.65 W/(m K) at 300 K for the conductivity that its lattice would have as a glass, which is roughly the least that it could have.", "In revTPSS it is a metal, whose electrons carry and scatter heat, so Slack's estimate is left out."]}, "run_times": {"this_calculation": ["The learned potential PET-OMat, finite-difference Hessian to precondition DFT's relaxation, 2 runs (1 atom): 1 s each on 4 vCPUs (Intel Xeon).", "VASP, revTPSS relaxation in a fixed cell for the elastic constants, 2 runs (1 atom, 29×29×29 k-mesh, 1 step): 2.0 to 3.0 min each on 16 vCPUs (AMD EPYC).", "Together these used 80 vCPU-minutes."]}}